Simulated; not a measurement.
{"formula": "MnFe7", "space_group": "I4/mmm", "property": "optical response and colour of a metal", "method": {"name": "r²SCAN", "program": "dft", "known_error": "In our tests on 21 metals, its reflectance near 633 nm missed the measured one by 4 percentage points in the median, but by 19 to 28 in copper, TiN and AuAl₂, and in an earlier test by 38 in VN."}, "notes": ["The spectrum is that of independent particles, without local fields or spin–orbit coupling. The free electrons' damping isn't calculated, but taken as 0.1 eV. The transitions between bands are smeared by 0.1 eV, and their lifetimes, which would smooth peaks and dips, are left out.", "A reflectance is a flat surface's at normal incidence, and the colour is that of its mirror reflection in daylight. They and ε are means over polarisations. The film is free-standing and has that mean ε, and the sunlight is AM1.5G. The sphere is far smaller than the wavelength, and a value for a range is a mean over photon energy. The dip is the lowest clear local minimum from 390 to 750 nm, and its place is only rough.", "These are the figures of the magnetic order that is given, and can change much with that order. The plasma energy and colour can be far off if the moments are false.", "The lowest plasmon is taken as the first energy at which ε₁ rises through zero with an ε₂ under 2, or under 5 if that zero is sharp. The strongest peak of energy loss can lie far higher.", "The remaining notes are on the crystal's structure and ground state.", "r²SCAN puts the magnetic metals Cr, Fe and Co too low in energy beside many of their compounds, so one that has been made can seem unstable, most of all where that element is among its competing phases.", "r²SCAN can give a metal moments that are too large, or that the real one lacks, and can choose the wrong order."], "values": {"unscreened_plasma_energy_of_free_electrons_eV": 5.21, "polarisation_of_plasmon_and_onset": "none, as they are those of the mean ε", "lowest_plasmon_eV": 7.0, "interband_onset_eV": null, "reflectance_percent": {"450 nm": 46, "550 nm": 49, "633 nm": 49, "650 nm": 49}, "permittivity_at_633_nm": {"ε1": 0.23, "ε2": 15}, "dip_in_reflectance": {"wavelength_nm": 460, "reflectance_percent": 46}, "interband_ε2": {"0.5 eV": 90, "0.75 eV": 28, "1 eV": 17, "1.25 eV": 13, "1.5 eV": 13, "2 eV": 15, "3 eV": 15, "5 eV": 6.3}, "colour_CIELAB": {"L*": 75, "a*": 0, "b*": 3, "C*": 3}, "sunlight_absorbed_by_an_opaque_piece_percent": 39, "daylight_through_a_10_nm_film_percent": 29, "width_of_hyperbolic_range_eV": 0.0, "absorption_of_a_small_sphere_in_water_um2_per_um3": {"400 to 700 nm": 16, "700 to 1350 nm": 7.4}, "mean_interband_ε2_from_800_to_2500_nm": 25}, "structure": {"cell": {"a": 4.098, "c": 11.614}, "sites": [["Mn", "2a", 0, 0, 0], ["Fe", "2b", 0, 0, 0.5], ["Fe", "4e", 0, 0, 0.2483], ["Fe", "8g", 0, 0.5, 0.1295]], "relaxed_in": "r²SCAN", "starting_structure": "a calculated one from the Alexandria database"}, "ground_state": {"method": "r²SCAN", "program": "dft", "energy_above_hull_meV_per_atom": 59, "magnetic_order": "ferromagnetic"}, "notes_on_the_results": {"notes": ["The mean ε₁ first rises through zero at 1.91 eV, but with an ε₂ of 15 that is too damped to count as a plasmon. The lowest zero that is sharp, or has little loss, is the plasmon at 7.00 eV. By axis, the lowest plasmons are: 7.00 eV (a zero at 1.87 eV is too damped) across c and 6.98 eV (a zero at 2.03 eV is too damped) along c.", "Up to 8 eV, the mean ε₂ of the transitions between bands has local peaks of 17 at 3.3 eV and 5.2 at 7.7 eV. It is already over 1 at 0.3 eV, the lowest energy that is looked at, so no onset is given. A clear window, in which it stays under 1 just above the plasmon, is looked for only where the plasmon lies under 5 eV.", "At 633 nm, by axis, ε is 0.41 + 16i across c and −0.14 + 15i along c.", "The absorption of a small sphere of it in water has no strong, clear peak between 0.5 and 5 eV, but rises to 81 μm² per μm³ by 5 eV. The sphere's plasmon needs ε₁ near −3.5 and a small ε₂.", "From 3.32 eV to 3.49 eV, ε₁ is negative for one polarisation and positive for another, and that is the widest of several such stretches. But to count as hyperbolic it has to be larger in size than ε₂ in both, and no such range is 0.05 eV wide. Within that stretch it comes nearest at 3.39 eV, where ε is −1.1 + 17i across c and 1.0 + 17i along c."]}, "run_times": {"this_property": ["r²SCAN single point with independent-particle optics (8 atoms, 864 k-points, 72 empty bands, spin-polarised): 36 min on 4 vCPUs (AMD EPYC)."]}}